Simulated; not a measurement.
{"property": "adsorption energy", "adsorbate": "Mo(NMe2)4", "adsorbate_name": "tetrakis(dimethylamido)molybdenum", "adsorbate_formula": "C8H24MoN4", "surface": "α-cristobalite SiO₂(101) with 4.9 single silanols per nm²", "series": ["Adsorption of compounds of Mo on α-cristobalite SiO₂(101) with 4.9 single silanols per nm², changing the ligands", "Adsorption of the compounds M(NMe2)4 on α-cristobalite SiO₂(101) with 4.9 single silanols per nm², changing the central atom M", "Adsorption of Mo(NMe2)4 on hydroxylated crystalline oxides, changing the oxide", "Adsorption of Mo(NMe2)4 on the metals, nitrides and oxides that meet in selective deposition, changing the surface"], "definition": "The energy of the slab with one adsorbate, less those of the relaxed clean slab and the free adsorbate, so that a negative one means binding. It has no zero-point, thermal or spin–orbit term.", "method": "Plane-wave PAW DFT, with a dipole correction and Gaussian smearing of 0.01 eV, extrapolated to none. r²SCAN+rVV10 relaxed the slabs at a cutoff of 570 eV with the Γ point. rev-vdW-DF2, RPBE-D3, HSE06-D3 and ωB97M-V are self-consistent single points on those structures, at 510 eV (570 for ωB97M-V). D3 is the dftd3 library's, with zero damping for RPBE and Becke–Johnson damping for HSE06. The free adsorbate is in a box, at Γ, relaxed from a conformer that the learned potential OrbMol chose. The DFT code's cutoffs are the middle of a smooth edge, and its single points have its search for lower electronic states. The slab's runs have no spin, and that with the adsorbate was tested for a magnetic state.", "slab": "The slab was cut from the bulk crystal, with two sheets of tetrahedra. Its lowest layers are held at the bulk's places, and their cut bonds are capped with H. Its top was annealed with the learned potential PET-MAD-S 1.6, and r²SCAN+rVV10 then chose among several forms. Its cell has 64 O, 32 Si and 16 H, and one adsorbate on one side, which is 0.61 per nm².", "search": "The learned potential PET-MAD with D3 and another learned potential proposed poses from 240 starts and 48 further moves. DFT took a few steps in 10 trials, and went on to relax 5. The search was for the whole molecule, and didn't look for its reactions, whose products may lie much lower. Starts were put in contact, so a barrier may lie between the gas and a structure here.", "known_errors": "Against 14 measured energies of small molecules on hydroxylated silica, r²SCAN+rVV10 failed our check. It missed them by 0.51 eV on average (95% of their mean), mostly binding too strongly, and changes between like cases by 0.30 eV (326%). The other methods' errors in the energies were 83% in rev-vdW-DF2, 78% in RPBE-D3, 101% in HSE06-D3 and 93% in ωB97M-V. All but one of those cases set a powder against the best site of a small patch of glass, which has deep hollows and strained Si. They leave out additions across a Si–O bond, by a rule made after the first results. On quartz, the one crystal, r²SCAN+rVV10's error was 5%. None of those adsorbates had Mo. In 76 adsorptions of molecules on silicon and, less often, its oxide and nitride, mostly weak ones, the mean differences from our values corrected to CCSD(T) were 8% (0.05 eV) for r²SCAN+rVV10, 10% for rev-vdW-DF2, 12% for ωB97M-V, 15% for RPBE-D3 and 17% for HSE06-D3. In 70 random cases, two searches that were at least as thorough as this one differed by over 0.05 eV in five (by up to 1.2 eV, or about 50%), and in a sixth only one of them found a minimum with the molecule whole. So a lower structure is missed in a few per cent or more. In 25 cases, 1.3 to 2 times the area moved the energy by 0.02 eV on average (1%), and 0.19 at most. In 27 cases on nine crystalline faces, a slab half as thick again moved it by 0.01 eV on average (1%) and 0.08 at most, but on rutile TiO₂(110) the thickness moved it by up to 0.3 eV (12%).", "adsorption_energy_eV": {"r²SCAN+rVV10": -0.95, "rev-vdW-DF2": -0.82, "RPBE-D3": -0.88, "HSE06-D3": -0.98, "ωB97M-V": -0.91}, "agreement": "The 5 functionals agree on the sign. They span 0.16 eV, or 17% of r²SCAN+rVV10's value.", "log10_of_the_desorption_rate_per_s": {"about": "Only an estimate, which takes the binding energy for the barrier. Its prefactor of 1e16 per second is assumed, and could be off by two or three powers of ten. Each 0.1 eV of error in the energy is about another, and r²SCAN+rVV10 mostly binds too strongly, so the true rate is probably higher, and may lie outside the range. A reaction may come first.", "150 °C": {"r²SCAN+rVV10": 5, "range_over_the_functionals": [4, 6]}, "300 °C": {"r²SCAN+rVV10": 8, "range_over_the_functionals": [7, 9]}}, "in_r²SCAN+rVV10": {"geometry": {"about": "A bond here is a distance within 0.4 Å of the sum of two covalent radii, or 0.3 Å with H.", "binding": "No atom of it is within bonding distance of the surface. It accepts 1 hydrogen bond.", "hydrogen_bonds_ang": [{"surface O–H···N": 1.62}], "height_of_its_lowest_C_over_the_outermost_O_ang": 1.16, "its_most_changed_bonds_free_and_adsorbed_ang": {"Mo–N": [[1.94, 1.992], [1.94, 1.924], [1.94, 1.927], [1.94, 1.935]], "C–N": [[1.453, 1.47], [1.453, 1.466], [1.453, 1.455], [1.453, 1.454]]}, "largest_move_in_the_slab_but_for_H_ang": {"O": 0.32}, "shortest_distance_to_its_periodic_images_ang": 6.47}, "parts_of_the_energy_eV": {"straining_the_slab": 0.22, "straining_the_adsorbate": 0.11, "between_its_periodic_images_without_the_slab": -0.01, "joining_the_two_in_those_shapes": -1.27}, "rVV10's_term_within_the_whole_eV": -0.48, "bader_charges_e": {"net_on_the_adsorbate's_atoms": 0.11, "at_its_closest_bonds_before_and_after": {"surface H (which had bonds to 1 O)": [0.62, 0.62], "adsorbate N (which had bonds to 2 C and 1 Mo)": [-1.13, -1.15]}}, "dipole_of_the_free_adsorbate_debye": 0.0, "shift_of_the_vacuum_level_on_adsorption_eV": -0.58, "other_relaxed_structures": [{"binding": "No atom of it is within bonding distance of the surface. It accepts 1 hydrogen bond.", "energy_from_the_same_zero_eV": -0.9}, {"binding": "It has become C8H25MoN4 (with H from the slab, bonded to the surface's O). Within the slab 1 O–H bond opened.", "energy_from_the_same_zero_eV": -0.91}], "structure": {"about": "In Å, from the slab's nearest atom, with z along the outward normal.", "cell_ang": [[12.857, 0.0, 0.0], [-2.052, 12.692, 0.0], [0.0, 0.0, 32.0]], "adsorbate": ["Mo -1.21 -0.78 2.61", "C 1.20 0.75 1.84", "N 0.42 -0.45 1.50", "C 1.30 -1.59 1.22", "H 1.85 1.04 1.02", "H 1.83 0.58 2.72", "H 0.52 1.58 2.06", "H 0.70 -2.49 1.07", "H 2.01 -1.77 2.04", "H 1.88 -1.42 0.31", "C -0.27 -0.09 5.36", "N -0.56 -1.13 4.38", "C -0.10 -2.44 4.84", "H -0.58 0.88 4.97", "H 0.80 -0.05 5.61", "H -0.82 -0.27 6.29", "H -0.63 -2.74 5.76", "H -0.30 -3.19 4.07", "H 0.97 -2.44 5.06", "C -2.35 -2.62 0.58", "N -2.16 -2.34 1.99", "C -3.06 -3.13 2.81", "H -3.38 -2.43 0.26", "H -1.69 -2.01 -0.03", "H -2.11 -3.67 0.37", "H -4.11 -2.95 2.54", "H -2.93 -2.89 3.87", "H -2.87 -4.20 2.68", "C -2.79 1.42 1.39", "N -2.43 0.71 2.61", "C -3.39 0.97 3.67", "H -2.10 1.16 0.58", "H -2.72 2.51 1.55", "H -3.81 1.20 1.06", "H -3.13 0.39 4.56", "H -4.41 0.71 3.37", "H -3.38 2.03 3.95"], "nearest_atoms_of_the_slab": ["H 0.00 0.00 0.00", "H 3.66 -0.48 -0.53", "H -2.62 3.46 -0.61", "O 3.68 0.48 -0.53", "O -2.02 -5.95 -0.61", "H -5.48 -3.64 -0.51", "O -5.77 -2.72 -0.60", "O -0.07 0.43 -0.93", "O -4.15 -0.97 -1.90", "O 3.89 -2.84 -0.90", "H -0.06 2.65 -0.54", "O -3.53 3.51 -0.94", "Si -1.68 -5.19 -2.01", "O -0.42 -4.18 -1.90", "O 0.68 -1.78 -2.32", "O -1.65 -0.84 -2.72", "O -3.00 -4.31 -2.35", "Si -5.42 -1.97 -2.00", "O -2.97 1.37 -2.45", "Si -0.14 -0.38 -2.32", "O -0.32 3.58 -0.59", "H -1.74 -6.88 -0.55", "H 4.80 -2.84 -0.58", "H -4.33 -6.05 -0.59", "O 2.42 2.03 -2.31", "Si 3.78 1.21 -1.97", "Si -3.11 -0.19 -2.87", "Si -3.77 2.77 -2.38"]}}, "orbital_levels_from_the_vacuum_eV": {"about": "A thin slab's edges differ from a thick crystal's, and may be those of either face. An empty level within 1.2 eV of the vacuum is left out.", "r²SCAN+rVV10": {"clean_slab_over_the_whole_zone": {"highest_filled": -8.31, "lowest_empty": -1.59}, "free_adsorbate": {"highest_filled": -2.67}, "with_the_adsorbate_on_the_mesh": {"highest_filled": -2.86, "shares_of_those_on_the_adsorbate": [1.0]}}, "HSE06": {"clean_slab_over_the_whole_zone": {"highest_filled": -9.17, "lowest_empty": -1.4}, "free_adsorbate": {"highest_filled": -3.61}, "with_the_adsorbate_on_the_mesh": {"highest_filled": -3.79, "shares_of_those_on_the_adsorbate": [1.0]}}}, "runs_below": "They are those on the slab with its adsorbate, and any that ran out of memory. The references' had like inputs, and are left out with their warnings. The first steps were stopped after six on purpose, which the DFT code can call a failure.", "run_times": ["run in the DFT code that needed more memory, 4 runs: 71 to 286 s each on 8 vCPUs (AMD EPYC, Intel Xeon).", "relaxations with a learned potential, and not DFT (149 atoms): 66 s on one shared H100.", "search for poses with the learned potential PET-MAD-S 1.6.0 and D3 (149 atoms): 2,313 s on 16 vCPUs (AMD EPYC).", "r²SCAN+rVV10 first steps from several poses in the DFT code, 3 runs (149 atoms): 269 to 618 s each on 8 vCPUs (AMD EPYC).", "r²SCAN+rVV10 relaxation, 5 runs (149 atoms): 128 to 457 s each on 8 vCPUs (AMD EPYC).", "r²SCAN+rVV10 single point, 3 runs (149 atoms): 266 to 421 s each on 16 vCPUs (AMD EPYC).", "rev-vdW-DF2 and RPBE single points (149 atoms): 53 s on 8 vCPUs (AMD EPYC).", "HSE06 single point (149 atoms): 18 s on one H200.", "ωB97M-V single point (149 atoms): 35 s on one H200."]}